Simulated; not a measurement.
{"formula": "ScNb4Mn5", "space_group": "P4/mmm", "property": "optical response and colour of a metal", "method": {"name": "r²SCAN", "program": "dft", "known_error": "In our tests on 21 metals, its reflectance near 633 nm missed the measured one by 4 percentage points in the median, but by 19 to 28 in copper, TiN and AuAl₂, and in an earlier test by 38 in VN."}, "notes": ["The spectrum is that of independent particles, without local fields or spin–orbit coupling. The free electrons' damping isn't calculated, but taken as 0.1 eV. The transitions between bands are smeared by 0.1 eV, and their lifetimes, which would smooth peaks and dips, are left out.", "A reflectance is a flat surface's at normal incidence, and the colour is that of its mirror reflection in daylight. They and ε are means over polarisations. The film is free-standing and has that mean ε, and the sunlight is AM1.5G. The sphere is far smaller than the wavelength, and a value for a range is a mean over photon energy.", "These are the figures of the magnetic order that is given, and can change much with that order. The plasma energy and colour can be far off if the moments are false.", "The lowest plasmon is taken as the first energy at which ε₁ rises through zero with an ε₂ under 2, or under 5 if that zero is sharp. The strongest peak of energy loss can lie far higher. Over 8 eV ε₁ often grazes zero, so the plasmon can be many eV wide, and another zero could have counted. Its energy hasn't been tested against measurement.", "The remaining notes are on the crystal's structure and ground state.", "r²SCAN can give a metal moments that are too large, or that the real one lacks, and can choose the wrong order.", "r²SCAN's large moments on Mn made several metals' volumes over 5% too large in our tests."], "structure": {"cell": {"a": 3.065, "c": 16.449}, "sites": [["Sc", "1a", 0, 0, 0], ["Nb", "2g", 0, 0, 0.2227], ["Nb", "2g", 0, 0, 0.4078], ["Mn", "1d", 0.5, 0.5, 0.5], ["Mn", "2h", 0.5, 0.5, 0.1218], ["Mn", "2h", 0.5, 0.5, 0.3141]], "relaxed_in": "r²SCAN", "starting_structure": "a guess, made by putting other elements into a known structure and scaling its cell"}, "values": {"unscreened_plasma_energy_of_free_electrons_eV": 3.73, "least_unscreened_plasma_energy_over_polarisations_eV": 2.02, "polarisation_of_plasmon_and_onset": "across c", "lowest_plasmon_eV": 12.77, "interband_onset_eV": null, "reflectance_percent": {"450 nm": 57, "550 nm": 57, "633 nm": 59, "650 nm": 59}, "permittivity_at_633_nm": {"ε1": 3.6, "ε2": 30}, "interband_ε2": {"0.5 eV": 64, "0.75 eV": 49, "1 eV": 35, "1.25 eV": 31, "1.5 eV": 31, "2 eV": 30, "3 eV": 22, "5 eV": 13}, "colour_CIELAB": {"L*": 80, "a*": 0, "b*": 0, "C*": 1}, "sunlight_absorbed_by_an_opaque_piece_percent": 40, "daylight_through_a_10_nm_film_percent": 15, "width_of_hyperbolic_range_eV": 0.0, "absorption_of_a_small_sphere_in_water_um2_per_um3": {"400 to 700 nm": 9.9, "700 to 1350 nm": 3.8}, "mean_interband_ε2_from_800_to_2500_nm": 40}, "ground_state": {"method": "r²SCAN", "program": "dft", "energy_above_hull_meV_per_atom": 104, "magnetic_order": "ferromagnetic"}, "notes_on_the_results": {"notes": ["The free electrons' plasma energy is 3.73 eV (4.3 across c and 2.0 along c). The plasmon is given for light polarised across c, where the crystal conducts best. That polarisation's ε₁ first rises through zero at 1.04 eV, but with an ε₂ of 33 that is too damped to count as a plasmon. The lowest zero that is sharp, or has little loss, is the plasmon at 12.77 eV.", "For light polarised across c, the ε₂ of the transitions between bands is already over 1 at 0.3 eV, the lowest energy that is looked at, so no onset is given. A clear window, in which it stays under 1 just above the plasmon, is looked for only where the plasmon lies under 5 eV.", "The absorption of a small sphere of it in water has no strong, clear peak between 0.5 and 5 eV, but rises to 37 μm² per μm³ by 5 eV. The sphere's plasmon needs ε₁ near −3.5 and a small ε₂.", "From 0.3 eV, the lowest energy that is looked at, to 1.03 eV, ε₁ is negative for one polarisation and positive for another, and that is the widest of several such stretches. But to count as hyperbolic it has to be larger in size than ε₂ in both, and no such range is 0.05 eV wide. Within that stretch it comes nearest at 0.52 eV, where ε is −47 + 72i across c and 31 + 72i along c."]}, "run_times": {"this_property": ["r²SCAN single point with independent-particle optics (10 atoms, 576 k-points, 288-point k-mesh for the optics, 172 bands, k·p interpolation between the k-points, spin-polarised): 5.5 min on 4 vCPUs (AMD EPYC)."]}}